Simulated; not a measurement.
{"formula": "Co(SO4)F", "space_group": "P-1", "property": "phonon spectrum", "method": {"name": "harmonic phonons by finite displacements in r²SCAN+U", "program": "The DFT code for the forces and phonopy 4.13 for the interpolation, with our own scripts for the force constants and sums", "known_error": "In our tests of r²SCAN on magnetic insulators, mostly with a U, the highest optical frequency at Γ, without any longitudinal shift, was typically 1% from the measured one and at worst 35% (17 crystals), and the entropy, which lacks the spins' part, up to 22% too low (4)."}, "notes": ["The force constants are from frozen waves at 8 distinct wavevectors, on a superlattice that is at least 10 Å across.", "The LO–TO splitting is from Born charges and ε∞ found by perturbation theory with PBEsol+U, on the crystal as relaxed in PBEsol+U, with a U of 3.32 eV on Co, so the longitudinal modes and the highest frequency are less sure than the rest.", "The optical frequencies at Γ are without the shift of the longitudinal modes.", "The sums over the modes are given whether or not the crystal survives to each temperature, and leave out anharmonicity, thermal expansion and the spins' part.", "An instability between the calculated wavevectors could be missed, as could a weak one to a uniform strain.", "The Debye temperature is that of a Debye spectrum with the same mean frequency, and can lie far from the usual one, which rests on the sound waves.", "Wavevectors q are in the reciprocal axes of the conventional cell.", "The remaining notes are on the crystal's structure and ground state.", "In our tests on oxides, the gap in r²SCAN with a U missed measured ones by 0.5 eV on average, and was about as often too wide as too narrow.", "r²SCAN+U can choose the wrong magnetic order, or give one to a crystal that really has none."], "caution": "Some of these results are doubtful; see the notes after them.", "structure": {"cell": {"a": 5.144, "b": 5.161, "c": 7.474, "alpha": 66.29, "beta": 67.67, "gamma": 81.61}, "sites": [["Co", "1a", 0, 0, 0], ["Co", "1g", 0, 0.5, 0.5], ["S", "2i", 0.3328, 0.0806, 0.2503], ["O", "2i", 0.2647, 0.2184, 0.4002], ["O", "2i", 0.1299, 0.1756, 0.1382], ["O", "2i", 0.3814, 0.8361, 0.9018], ["O", "2i", 0.3176, 0.7691, 0.3615], ["F", "2i", 0.0823, 0.3375, 0.749]], "relaxed_in": "r²SCAN+U (U = 2.3 eV on Co)", "starting_structure": "a calculated one from the Open Quantum Materials Database"}, "values": {"has_imaginary_modes": false, "highest_frequency_cm-1": 1220, "optical_frequencies_at_gamma_cm-1": [64, 104, 124, 125, 139, 157, 179, 213, 227, 231, 232, 238, 254, 257, 264, 286, 316, 337, 396, 403, 411, 426, 483, 501, 523, 572, 588, 595, 603, 640, 659, 1000, 1004, 1025, 1033, 1070, 1079, 1105, 1156], "highest_longitudinal_frequency_at_gamma_cm-1": 1212, "frequencies_at_zone_boundary_cm-1": {"q = (0, 1/2, 0)": [55, 71, 81, 124, 143, 150, 163, 165, 191, 195, 201, 214, 216, 235, 235, 248, 290, 292, 312, 319, 337, 339, 407, 409, 431, 496, 510, 523, 567, 585, 603, 605, 650, 655, 997, 1004, 1034, 1039, 1078, 1090, 1147, 1187], "q = (0, 0, 1/2)": [61, 64, 104, 104, 108, 109, 146, 146, 179, 185, 211, 217, 221, 224, 235, 257, 284, 286, 322, 322, 328, 333, 416, 416, 464, 503, 506, 509, 585, 585, 600, 601, 650, 652, 1004, 1008, 1039, 1044, 1073, 1081, 1167, 1171], "q = (0, 1/2, 1/2)": [65, 74, 103, 105, 122, 126, 160, 163, 175, 196, 198, 201, 226, 230, 238, 254, 268, 268, 293, 314, 360, 390, 407, 411, 414, 501, 504, 518, 572, 589, 595, 610, 639, 663, 1002, 1003, 1030, 1035, 1082, 1102, 1111, 1220], "q = (1/2, 0, 1/2)": [65, 68, 83, 122, 136, 148, 164, 169, 184, 198, 199, 213, 221, 227, 238, 242, 294, 301, 308, 321, 329, 341, 409, 410, 472, 483, 496, 525, 567, 586, 602, 603, 651, 654, 1005, 1015, 1037, 1040, 1073, 1096, 1144, 1176], "q = (1/2, 0, 0)": [66, 72, 97, 106, 122, 125, 163, 164, 172, 199, 203, 205, 223, 228, 240, 250, 267, 273, 295, 312, 361, 404, 406, 412, 416, 502, 504, 514, 572, 588, 594, 611, 638, 663, 1010, 1011, 1028, 1040, 1078, 1100, 1111, 1214], "q = (1/2, 1/2, 1/2)": [75, 102, 103, 126, 141, 146, 166, 182, 195, 201, 202, 209, 211, 236, 236, 240, 257, 268, 293, 322, 350, 402, 407, 408, 415, 501, 512, 520, 565, 592, 600, 603, 638, 656, 1000, 1011, 1025, 1034, 1082, 1122, 1140, 1191], "q = (1/2, 1/2, 0)": [105, 106, 141, 142, 149, 153, 165, 172, 178, 183, 213, 219, 230, 231, 232, 232, 284, 290, 309, 319, 346, 349, 404, 404, 438, 481, 515, 522, 579, 579, 601, 602, 646, 649, 1003, 1012, 1035, 1035, 1086, 1099, 1166, 1172]}, "dispersion_cm-1": null, "density_of_states": {"bin_width_cm-1": 100, "percent_of_modes": [6, 18, 20, 8, 10, 11, 8, 0, 0, 1, 12, 6, 1]}, "mean_frequency_cm-1": 466, "mean_frequency_by_element_cm-1": {"Co": 247, "S": 664, "O": 514, "F": 298}, "debye_temperature_of_the_mean_frequency_K": 895, "widest_gap_cm-1": 330, "branch_groups": [{"branches": 25, "range_cm-1": [0, 472], "kinetic_energy_percent": {"O": 49, "Co": 22, "F": 21}}, {"branches": 3, "range_cm-1": [480, 550], "kinetic_energy_percent": {"O": 65, "F": 26}}, {"branches": 4, "range_cm-1": [560, 612], "kinetic_energy_percent": {"O": 70, "S": 27}}, {"branches": 2, "range_cm-1": [637, 663], "kinetic_energy_percent": {"O": 75, "S": 22}}, {"branches": 8, "range_cm-1": [993, 1220], "kinetic_energy_percent": {"O": 69, "S": 31}}], "zero_point_energy_meV_per_atom": 86.7, "vibrational_free_energy_meV_per_atom": {"50 K": 87, "100 K": 85, "200 K": 77, "298 K": 62, "600 K": -15, "1000 K": -170}, "vibrational_entropy_J_per_K_mol_atoms": {"50 K": 1.2, "100 K": 4.3, "200 K": 11.4, "298 K": 17.4, "600 K": 31.0, "1000 K": 42.7}, "isochoric_heat_capacity_J_per_K_mol_atoms": {"50 K": 2.5, "100 K": 7.1, "200 K": 13.3, "298 K": 16.8, "600 K": 21.8, "1000 K": 23.6}, "isochoric_specific_heat_at_298_K_J_per_g_K": 0.677, "mean_on_site_force_constant_N_per_m": {"Co": 277, "S": 1129, "O": 361, "F": 121}, "rms_displacement_along_one_axis_at_298_K_Å": null, "rms_displacement_along_one_axis_at_0_K_Å": null, "rms_displacement_by_axis_at_298_K_Å": null}, "ground_state": {"method": "r²SCAN+U", "program": "dft", "energy_above_hull_meV_per_atom": 32, "magnetic_order": "antiferromagnetic"}, "notes_on_the_results": {"notes": ["No mode is imaginary at the wavevectors that were calculated. Between them the interpolation dips to 31i cm⁻¹ in a few modes, which is probably its own error. Calculated directly at q = (1/6, 1/6, 1/6), where it gave 31i, the lowest mode is 29 cm⁻¹.", "The zone's boundary is listed only where a wave doubles the cell. The softest mode there has 43% of its kinetic energy on O, 30% on Co and 22% on S.", "The displacements are unsettled and may be far off, and the sums at 50 to 200 K are less sure than the rest, since they rest on the longest waves, which the interpolation makes too soft.", "The forces are those of its calculated antiferromagnetic order at 0 K.", "The remaining notes are on the crystal's structure and ground state.", "The crystal's relaxation moved far from the starting structure.", "The crystal's structure is within 0.1 Å of space group C2/c.", "In r²SCAN+U, a start with all its Co switched from high to low spin relaxes to about 221 meV per switched Co above the ground state. The balance between spin states depends strongly on the U, so the real crystal may be in another."]}, "run_times": {"this_property": ["r²SCAN+U single point, 229 runs (spin-polarised): from 25 s (28 atoms, 72 k-points) to 3.7 min (84 atoms, 30 k-points) on 16 vCPUs, summing to 3.9 h.", "PBEsol+U single point, 3 runs (28 atoms, spin-polarised): from 12 s (48 k-points) to 34 s (192 k-points) on 16 vCPUs (AMD EPYC), summing to 60 s.", "PBEsol+U search for the lowest filling of the orbitals (28 atoms, 8 k-points, spin-polarised, light settings): 91 s on 4 vCPUs (AMD EPYC).", "PBEsol+U relaxation, 2 runs (28 atoms, spin-polarised): 24 s (120 k-points, 2 steps) and 43 s (64 k-points, 9 steps) on 16 vCPUs (AMD EPYC).", "PBEsol+U single point with band energies, 2 runs (28 atoms, 120 k-points, spin-polarised): 22 s (bands at 7 k-points) and 46 s (bands at 197 k-points) on 16 vCPUs (AMD EPYC).", "PBEsol+U DFPT permittivity and Born charges with their ground state (28 atoms, 80 k-points, further k-points of its own for the field's response, spin-polarised): 4.6 min on 16 vCPUs (AMD EPYC).", "phonopy, phonon spectrum and thermal properties from given force constants (14 atoms): 7 s on 4 vCPUs (AMD EPYC).", "phonopy, phonon density of states from given force constants (14 atoms): 4 s on 4 vCPUs (AMD EPYC).", "phonopy, phonon dispersion from given force constants (14 atoms): 2 s on 4 vCPUs (AMD EPYC).", "Together these used 65 vCPU-hours."]}}